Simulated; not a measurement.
{"formula": "Ca5Ga2N4", "space_group": "Cmce", "property": "orbital make-up of the electronic states", "method": {"name": "r²SCAN, with Löwdin's projections of the states", "program": "our DFT code", "known_error": "In our tests on 61 crystals, our DFT code and VASP agreed within 0.05 eV on a centre and 1 point on a share nine times in ten, but another choice of orbitals often changes a share by 10 to 60% of itself, and typically moves a centre by 0.1 eV, or by 0.3 for an early metal's d and 0.7 for a metal's p."}, "notes": ["Our DFT code projects the states on free atoms' orbitals, made orthogonal by Löwdin's method, and our own script averages over energy, so counts and shares are approximate.", "A shell's centre is the mean energy of the middle 80% of its filled states, over all its element's atoms, and its marks are the means around their 10% and 90% points. Its count includes its share of the bonds, so a formally empty shell has one too.", "What a shell has below the lowest energy that is counted, as in the 2s bands of N, O and F, is left out, so its count can be short.", "Energies are from the Fermi level, and states are counted down to −12 eV, or −17 for Ga 4s. A shell may have gaps between its marks, so its centre is a mean and needn't be a level. Weight in a distant band can pull a mark far out, and the centre too.", "Densities of states are of both spins, and are converged to about 5%, except beside narrow peaks and in dips. Those at the Fermi level are averaged over about 0.1 eV, so beside a steep edge they take in its tail.", "The rest of the states lies in shells that aren't named, such as most elements' outer s, or in no orbital, as between the atoms. Most metals' empty p shells aren't projected on, so their neighbours' counts and shares take in part of that weight.", "The empty d shell of Ca is projected on for the shares, and not for the counts.", "The d shell of Ca is wide enough to take in part of the neighbours' states, so its weight at the Fermi level can be too high.", "The remaining notes are on the crystal's structure and ground state.", "r²SCAN can give a metal moments that are too large, or that the real one lacks, and can choose the wrong order."], "values": {"filled_shells": {"Ga 4s": {"electrons_per_atom": 1.1, "centre_eV": -6.77, "lower_mark_eV": -13.9, "upper_mark_eV": -2.6}, "Ga 4p": {"electrons_per_atom": 1.7, "centre_eV": -2.9, "lower_mark_eV": -5.5, "upper_mark_eV": -0.9}, "N 2p": {"electrons_per_atom": 4.7, "centre_eV": -2.45, "lower_mark_eV": -4.3, "upper_mark_eV": -1.3}}, "states_at_the_fermi_level_per_eV_per_atom": 0.22, "mean_states_per_eV_per_atom_in_ranges_from_the_fermi_level": {"−1.5 to 0 eV": 0.26, "−0.3 to 0 eV": 0.15, "0 to 0.3 eV": 0.16, "0 to 1.5 eV": 0.13}, "shares_at_the_fermi_level_percent": {"Ca 3d": 39, "N 2p": 21, "Ga 4p": 12, "Ga 4s": 2, "the rest": 25}, "states_at_the_fermi_level_per_eV_per_atom_of_its_element": {"Ca 3d": 0.19, "Ga 4s": 0.028, "Ga 4p": 0.15, "N 2p": 0.13}}, "structure": {"cell": {"a": 4.845, "b": 11.107, "c": 14.264}, "sites": [["Ca", "4a", 0, 0, 0], ["Ca", "8f", 0, 0.1157, 0.3267], ["Ca", "8f", 0, 0.2283, 0.5802], ["Ga", "8f", 0, 0.0929, 0.808], ["N", "8f", 0, 0.0794, 0.1572], ["N", "8f", 0, 0.1943, 0.9191]], "relaxed_in": "r²SCAN", "starting_structure": "a calculated one from the Materials Project"}, "ground_state": {"method": "r²SCAN", "program": "our DFT code", "energy_above_hull_meV_per_atom": 0, "magnetic_order": "ferromagnetic", "kind_of_order_is_decided_in_this_method": false}, "notes_on_the_results": {"notes": ["Within 1.5 eV of the Fermi level the density of states, per eV and atom and averaged over about 0.1 eV, is highest (0.55) at the lower end of that range. Within 1.5 eV of the Fermi level it is lowest (0.071) at +0.30 eV."]}, "run_times": {"this_property": ["Our DFT code, r²SCAN single point with density of states, 4 runs (22 atoms, 1,125-point k-mesh for the density of states, spin-polarised): from 1.8 min (192 k-points) to 3.4 min (576 k-points) on 16 vCPUs (AMD EPYC), summing to 11 min.", "Of these, the runs added for the analysis of the shells (methods run: r²SCAN) used 83 vCPU-minutes.", "Of these, the runs added for the analysis of the Fermi level (methods run: r²SCAN) used 92 vCPU-minutes.", "A calculation may also rest on runs that weren't added for it."]}}